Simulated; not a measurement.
{"formula": "Mg3Ni8In", "space_group": "R3m", "property": "electric field gradients and quadrupole couplings", "method": {"name": "r²SCAN", "program": "our DFT code", "known_error": "In our tests on 74 crystals, none a known magnet or with a U, 83 quadrupole couplings lay typically 10% from the measured ones, but small ones can be far off, and in four salts with nearly degenerate d orbitals Fe's Mössbauer splittings were mostly 1.6 to 3 times too large."}, "notes": ["The gradients are for atoms at rest. Vzz is the tensor's principal value of largest size. A coupling is the size of eQVzz/h, for the isotope's tabulated quadrupole moment Q (Stone, IAEA, INDC(NDS)-0833, 2021). A site's number counts its element's sites in the structure's order.", "Spin–orbit coupling is left out, which can move the gradients at and beside In. In our tests it moved some heavy elements' by next to nothing, and Bi's in Bi₂Se₃ by over half.", "The gradient at Ni1, Ni2, Ni3 and Ni4 is less sure than the known error says. In our repeats of gradients over 0.3 × 10²¹ V/m² that passed our other checks, our DFT code's and VASP's sizes differed by over a quarter at 17 of 48 sites of Ni and 12 of 44 of Ir, against 4% of all others.", "The gradients are those of the magnetic state, whose order, uneven filling of the orbitals or slight distortion can give a site a gradient or an asymmetry that the structure's symmetry forbids. Where it makes a site's atoms differ, the largest is given. An NQR line leaves out the hyperfine field of that order, which would split it."], "caution": "Some of these results are doubtful; see the notes after them.", "values": {"sites": {"Mg1": {"Vzz_1e21_V_per_m2": 0.01}, "Mg2": {"Vzz_1e21_V_per_m2": -0.11, "asymmetry": 0.0, "isotope": "25Mg", "quadrupole_coupling_size_MHz": 0.552, "highest_NQR_line_MHz": 0.166}, "Mg3": {"Vzz_1e21_V_per_m2": 0.02}, "Ni1": {"Vzz_1e21_V_per_m2": -3.1, "asymmetry": 0.0, "isotope": "61Ni", "quadrupole_coupling_size_MHz": 12.2, "highest_NQR_line_MHz": 6.08}, "Ni2": {"Vzz_1e21_V_per_m2": -2.86, "asymmetry": 0.0, "isotope": "61Ni", "quadrupole_coupling_size_MHz": 11.2, "highest_NQR_line_MHz": 5.6}, "Ni3": {"Vzz_1e21_V_per_m2": -3.38, "asymmetry": 0.02, "isotope": "61Ni", "quadrupole_coupling_size_MHz": 13.2, "highest_NQR_line_MHz": 6.61}, "Ni4": {"Vzz_1e21_V_per_m2": -2.72, "asymmetry": 0.01, "isotope": "61Ni", "quadrupole_coupling_size_MHz": 10.7, "highest_NQR_line_MHz": 5.33}, "In": {"Vzz_1e21_V_per_m2": 1.11, "asymmetry": 0.0, "Vzz_axis": "along c (towards a neighbouring Mg)", "isotope": "115In", "quadrupole_coupling_size_MHz": 20.7, "highest_NQR_line_MHz": 3.45}}}, "structure": {"cell": {"a": 4.791, "c": 23.51}, "sites": [["Mg", "3a", 0, 0, 0], ["Mg", "3a", 0, 0, 0.1243], ["Mg", "3a", 0, 0, 0.4977], ["Ni", "3a", 0, 0, 0.3114], ["Ni", "3a", 0, 0, 0.8112], ["Ni", "9b", 0.1663, 0.8337, 0.8943], ["Ni", "9b", 0.1669, 0.8331, 0.3949], ["In", "3a", 0, 0, 0.6232]], "relaxed_in": "r²SCAN", "starting_structure": "a calculated one from the Alexandria database"}, "ground_state": {"method": "r²SCAN", "program": "our DFT code", "energy_above_hull_meV_per_atom": 20, "magnetic_order": "ferromagnetic", "kind_of_order_is_decided_in_this_method": false}, "notes_on_the_results": {"notes": ["By Löwdin's projections, In's p orbital along the axis of Vzz holds 0.94 electrons, and the two across it 0.95 each on average. These counts move charge from anions to cations, so they compare only between sites with like neighbours, and to about 0.03 electron. In our tests an imbalance of under 0.2 electron followed the gradient poorly.", "At Mg1, Mg2, Mg3, Ni1, Ni2, Ni3 and Ni4, a coarser mesh of k-points may change the gradient by up to a quarter, or by 0.04 × 10²¹ V/m² where it is small.", "At Mg1 the asymmetry comes out as 0.00, and 25Mg's coupling and highest NQR line as 0.039 and 0.012 MHz. Only Vzz is given as a value, and it shows only that the gradient is near zero, since in a metal so small a one may be mostly the k-mesh's noise.", "At Mg3 the asymmetry comes out as 0.00, and 25Mg's coupling and highest NQR line as 0.11 and 0.033 MHz. Only Vzz is given as a value, and it shows only that the gradient is near zero, since in a metal so small a one may be mostly the k-mesh's noise.", "The remaining notes are on the crystal's structure and ground state.", "The magnetic order is undecided, since the lowest states are too close to rank with confidence. DFT often gives a metal weak moments that the real one lacks, so this one's may not be real."]}, "run_times": {"this_property": ["Our DFT code, r²SCAN single point with electric field gradients, 2 runs (12 atoms, spin-polarised): 72 s (784 k-points) and 1.7 min (1,323 k-points) on 16 vCPUs (AMD EPYC).", "Our DFT code, r²SCAN single point (12 atoms, 784 k-points, spin-polarised): 94 s on 16 vCPUs (AMD EPYC).", "Together these used 71 vCPU-minutes."]}}